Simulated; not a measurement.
{"formula": "Ag2Co2F7", "space_group": "I4_1/amd", "property": "relaxed structure and formation energy", "method": {"name": "r²SCAN+U (U = 2.3 eV on Co)", "program": "dft", "known_error": "On oxides and halides with a U in our tests, it missed measured formation enthalpies by 0.03 eV per atom and volumes by 1% on average. Its competing phases and elements may have used any of our builds. Put on one zero, their energies agreed within 0.13 meV per atom in nine of ten, but about one magnetic run in fifty ended in another state."}, "notes": ["A learned potential took the relaxation's first steps, and DFT finished it. No distortion of lower symmetry was looked for, except any that an order of spins or orbitals brings, so the crystal may be unstable against one.", "The hull is built from a list of measured and predicted phases of these elements, in the same method. Most of those were relaxed by a learned potential and then loosely by DFT, which in a few left the potential's cell as it was.", "The energies of the metals with a U, and of O₂, F₂ and Cl₂, each have a shift that is fitted to measured formation enthalpies.", "In our tests on fluorides of Cr and Co, the method favoured the metal's higher valence by about 0.2 eV per metal atom, which bears on the energy above the hull.", "The states at the Fermi level are averaged over about 0.1 eV.", "A label such as F1 counts that element's sites, in the structure's order.", "The formation energy is relative to fcc Ag, Co's fitted energy and F₂'s fitted energy.", "r²SCAN+U can choose the wrong magnetic order, or give one to a crystal that really has none.", "With a U, an order of the d orbitals can distort a crystal far more than it really does."], "caution": "Some of these results are doubtful; see the notes after them.", "values": {"formation_energy_eV_per_atom": -1.881, "energy_above_hull_meV_per_atom": 0, "band_gap_eV": 0.0, "states_at_fermi_level_per_eV_per_atom": 0.5, "unenhanced_sommerfeld_coefficient_mJ_per_K2_per_mol_of_atoms": 1.17, "density_g_per_cm3": 5.45, "volume_Å3_per_atom": 12.93, "magnetic_order": "antiferromagnetic", "kind_of_order_is_decided_in_this_method": true, "net_moment_μB_per_formula_unit": 0.0, "dimensions_of_bonding": 3, "is_polar": false, "nearest_neighbours_Å": {"Co–F": 1.99, "Ag–F": 2.26}, "neighbours": {"Ag": "8 F (2 at 2.26, 4 at 2.61 and 2 at 2.62 Å, the nearest two 180° apart)", "Co": "6 F (2 at 1.99 and 4 at 2.00 Å) [CoF₆ octahedron, angles 85 to 95°]", "F1": "4 Ag at 2.26 Å", "F2": "2 Co at 1.99 Å (137° apart) and 2 Ag at 2.62 Å", "F3": "2 Co at 2.00 Å (134° apart) and 2 Ag at 2.61 Å"}, "shortest_distances_of_other_pairs_Å": {"Ag–Ag": 3.68, "Ag–Co": 3.68, "Co–Co": 3.68}, "lowest_mixture_of_other_formulas": [{"formula": "Ag3CoF6", "space_group": "P2_1/c", "share_of_atoms": 0.455, "formation_energy_eV_per_atom": -1.594, "structure_is_from": "Alexandria"}, {"formula": "CoF2", "space_group": "P4_2/mnm", "share_of_atoms": 0.273, "formation_energy_eV_per_atom": -2.363, "structure_is_from": "the Materials Project"}, {"formula": "AgCoF4", "space_group": "P2_1/c", "share_of_atoms": 0.273, "formation_energy_eV_per_atom": -1.86, "structure_is_by_analogy": true}], "energy_above_that_mixture_meV_per_atom": -5}, "structure": {"origin_choice": 2, "cell": {"a": 7.412, "c": 10.355}, "sites": [["Ag", "8c", 0, 0, 0], ["Co", "8d", 0, 0, 0.5], ["F", "4a", 0, 0.75, 0.125], ["F", "8e", 0, 0.25, 0.1795], ["F", "16g", 0.3009, 0.5509, 0.875]], "relaxed_in": "r²SCAN+U (U = 2.3 eV on Co)", "before_relaxation": {"source": "a guess, made by putting other elements into another crystal's structure, and relaxing or resizing it with learned potentials", "space_group": "Fd-3m", "origin_choice": 2, "cell": {"a": 10.348}, "sites": [["Ag", "16c", 0, 0, 0], ["Co", "16d", 0.5, 0.5, 0.5], ["F", "8a", 0.125, 0.125, 0.125], ["F", "48f", 0.4324, 0.125, 0.125]]}}, "notes_on_the_results": {"notes": ["The crystal's relaxation began in space group Fd-3m with 22 atoms in the primitive cell, and didn't keep that symmetry.", "Through its 8 F, Ag shares edges with 6 Ag and 6 Co. Through its 6 F, Co shares edges with 6 Ag, and corners with 6 Co (Co–F–Co 134 to 137°).", "No other structure of this formula was found to lie lower.", "Occupations of the d shells' natural orbitals, out of 1 for each spin, with U = 2.3 eV on Co: Co, majority 1.00 × 3, 0.99 × 2 and minority 1.00, 0.78, 0.12, 0.11, 0.04.", "The electrons with a U may settle in several states, and this is the lowest that a search found in this cell. The orbitals with a U have less symmetry than the starting structure, and the atoms were free to follow.", "Its Fermi level lies about 0.3 eV below a gap of about 2.2 eV, with 2 holes between them for every 22 atoms.", "The crystal comes out as a metal with its U, which suits insulators: a U favours moments, and an order of charges or orbitals that would open a gap can be missed."]}, "run_times": {"relaxation_and_ground_state": ["The learned potential PET-OMat, first guess at the structure, which DFT may not use (22 atoms): 11 s on 4 vCPUs (AMD EPYC).", "r²SCAN+U single point, 2 runs (22 atoms, 3×3×3 k-mesh, spin-polarised): 22 to 79 s each on 4 vCPUs (AMD EPYC).", "r²SCAN+U search for the lowest filling of the orbitals, 3 runs (22 atoms, 2×2×2 k-mesh, spin-polarised, light settings): 29 s to 13 min each on 4 vCPUs (AMD EPYC), summing to 20 min.", "r²SCAN+U single point, 10 runs (22 atoms): from 12 s to 46 s (both of those: 3×3×3 k-mesh, spin-polarised) on 4 vCPUs (AMD EPYC), summing to 3.8 min.", "r²SCAN+U single point, 41 runs (spin-polarised): from 12 s (22 atoms, 5×5×5 k-mesh, light settings) to 67 s (44 atoms, 64 k-points, light settings) on 16 vCPUs (AMD EPYC), summing to 18 min.", "r²SCAN+U relaxation, 3 runs (22 atoms, spin-polarised): from 22 s to 27 s (both of those: 5×5×5 k-mesh, 5 steps) on 16 vCPUs (AMD EPYC), summing to 74 s.", "r²SCAN+U relaxation (22 atoms, 5×5×5 k-mesh, spin-polarised, 10 steps): 3.7 min on 16 vCPUs (AMD EPYC).", "r²SCAN+U single point with band energies (22 atoms, 7×7×7 k-mesh, bands at 153 k-points, spin-polarised): 65 s on 16 vCPUs (AMD EPYC).", "Together these used 8.1 vCPU-hours."]}}